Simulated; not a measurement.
{"formula": "RbAc5Se8", "space_group": "I-4", "property": "Bader charges", "method": {"name": "r²SCAN+rVV10, with Bader's analysis of the density", "program": "our DFT code", "known_error": "In our tests on over 100 crystals, our DFT code's and VASP's mean charges of an element differed by 0.01 e in the median, and by about 0.3 e at most, in perchlorates, where our DFT code's match a calculation with all the electrons."}, "notes": ["A Bader charge is not an oxidation state: in a salt it's usually smaller, and in an alloy it also counts how the atoms share the space.", "Our own script averages the atoms' charges, and gives any maximum of the density on a bond between two like atoms of a non-metal or metalloid to those atoms.", "The values leave out spin–orbit coupling.", "The remaining notes are on the crystal's structure and ground state.", "The gap in r²SCAN+rVV10 is typically 20 to 30% too narrow, by our tests.", "With spin–orbit coupling a gap in r²SCAN+rVV10 is usually too narrow, so it needn't be nearer the real one than the gap without."], "values": {"mean_charges_e": {"Rb": 0.75, "Ac": 1.99, "Se": -1.34}, "mean_basin_volumes_Å3": {"Rb": 23.8, "Ac": 25.1, "Se": 33.6}}, "structure": {"cell": {"a": 9.452, "c": 9.362}, "sites": [["Rb", "2a", 0, 0, 0], ["Ac", "2c", 0, 0.5, 0.25], ["Ac", "8g", 0.1314, 0.2524, 0.6289], ["Se", "8g", 0.075, 0.1801, 0.3097], ["Se", "8g", 0.0792, 0.3355, 0.9498]], "relaxed_in": "r²SCAN+rVV10", "starting_structure": "a calculated one from the Alexandria database"}, "ground_state": {"method": "r²SCAN+rVV10", "program": "our DFT code", "energy_above_hull_meV_per_atom": 0, "magnetic_order": "none"}, "run_times": {"this_property": ["Our DFT code, r²SCAN+rVV10 single point with Bader charges (14 atoms, 96 k-points): 89 s on 4 vCPUs (Intel Xeon)."]}}